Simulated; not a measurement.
{"formula": "KMnScF6", "space_group": "P-31c", "property": "effective masses", "method": {"name": "r²SCAN+U without spin–orbit coupling or phonons, as the bare bands' conductivity masses, averaged over each edge's carriers at 300 K", "program": "The DFT code and BoltzTraP2 26.3.1"}, "notes": ["A carrier's mass is the harmonic mean over directions.", "The distance to the next band is the least at one k-point, among the states within 0.1 eV of the edge.", "A density-of-states mass is that of one band with both spins which would hold as many carriers.", "The moments are held in their order, which a real crystal may have lost at 300 K. Another order, even of nearly the same energy, can halve or double a heavy mass.", "Values are capped at 50 mₑ. A heavier mass is only rough, and the interpolation's noise can make it far too light.", "These masses can depend strongly on the U, and with the same U two codes differed by a quarter in one of our tests. Real carriers in such a crystal may hop as small polarons, which are left out.", "The remaining notes are on the crystal's structure and ground state.", "In our tests on five chlorides and bromides, the gap in r²SCAN with a U was up to 1.5 eV too narrow. We have tested no fluoride, whose gap may be several eV too narrow.", "r²SCAN+U can choose the wrong magnetic order, or give one to a crystal that really has none."], "caution": "Some of these results are doubtful; see the notes after them.", "structure": {"cell": {"a": 5.599, "c": 11}, "sites": [["K", "2b", 0, 0, 0], ["Mn", "2c", "1/3", "2/3", 0.25], ["Sc", "2d", "2/3", "1/3", 0.25], ["F", "12i", 0.0136, 0.3841, 0.6496]], "relaxed_in": "r²SCAN+U (U = 1.7 eV on Mn)", "starting_structure": "a calculated one from the Alexandria database"}, "values": {"electron_mass_mₑ": 0.79, "electron_masses_by_direction_mₑ": {"in the ab plane": 0.73, "along c": 0.92}, "electron_density_of_states_mass_mₑ": 0.48, "effective_density_of_conduction_states_at_300_K_per_cm3": 8.2e+18, "conduction_bottom_at": "Γ", "distance_to_the_next_conduction_band_of_its_spin_eV": 0.22, "distance_to_the_conduction_bottom_of_the_other_spin_eV": 0.34, "hole_mass_mₑ": 38, "hole_masses_by_direction_mₑ": {"in the ab plane": 26, "along c": "over 50"}, "hole_density_of_states_mass_mₑ": 20, "effective_density_of_valence_states_at_300_K_per_cm3": 2.2e+21, "valence_top_at": "Γ", "distance_to_the_next_valence_band_of_its_spin_eV": 0.0, "distance_to_the_valence_top_of_the_other_spin_eV": "over 3"}, "ground_state": {"method": "r²SCAN+U", "program": "dft", "energy_above_hull_meV_per_atom": 37, "magnetic_order": "ferromagnetic", "kind_of_order_is_decided_in_this_method": false}, "notes_on_the_results": {"notes": ["Holes, whose edge lies at Γ: 26.3 mₑ in the ab plane and 460 along c, with a harmonic mean of 38.4. Their density-of-states mass, that of one band with both spins which would hold as many carriers as all their valleys do, is 19.8 mₑ. Two bands of one spin meet at the edge, to within 5 meV. The other spin's edge lies about 3.03 eV lower.", "The remaining notes are on the crystal's structure and ground state.", "The magnetic order is undecided, since the lowest states are too close to rank with confidence.", "The gap depends on the order: in r²SCAN+U and on the same k-points, another state, with opposed spins and no net moment, has a gap that is 0.15 eV wider."], "on_the_method": {"known_error": "We have no test on magnets or on bands as narrow as its holes', whose masses depend strongly on the functional and the U, and whose real carriers often hop as small polarons."}}, "run_times": {"this_property": ["r²SCAN+U single point with band energies, 5 runs (18 atoms, 196 k-points, spin-polarised): from 25 s (bands at 35 k-points) to 81 s (bands at 320 k-points) on 16 vCPUs (Intel Xeon), summing to 3.9 min.", "BoltzTraP2, band interpolation and Boltzmann transport (18 atoms, 16 bands, 106 irreducible k-points): 6 s on 4 vCPUs (AMD EPYC).", "Together these used 62 vCPU-minutes."]}}